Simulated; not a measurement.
{"material": "amorphous Sb₃₇Ge₂₇Te₃₆", "family": "selector and phase-change alloys", "design": {"base": "Te", "second": "Ge", "second_percent": 27, "third": "Sb", "third_percent": 37, "fourth": null, "fourth_percent": 0}, "nominal_atomic_percent": {"Ge": 27.0, "Sb": 37.0, "Te": 36.0}, "method": "A learned potential (a NEP) cooled 6 melts of about 100 atoms (starting temperature 1200 K) at 0.7 K/ps, under 0.3 GPa, and another, PET-MAD, annealed them. r²SCAN+rVV10 then relaxed each glass's atoms and volume at 0 K. The melts were cooled under a load, which was chosen to bring six trial glasses near their measured densities. So fast a quench leaves more disorder than a real glass has, and the composition may really crystallise or unmix. The cells were relaxed in r²SCAN+rVV10 at one k-point, without spin, first by VASP and then more tightly by our DFT code, which moved a cell's atoms by up to 0.81 Å. The density, the neighbours, the spectrum and HSE06's levels are our DFT code's, of the cells as it left them. The moduli, the formation energy and any dielectric constant are VASP's, of the cells as VASP had left them. A cell counts as relaxed if no force is over 0.15 eV/Å. A learned potential proposes how the ions follow a strain or a field, and directions in which it slides are pinned. That can leave one cell's modulus a fifth too high. The moduli are Voigt's averages, an upper bound. Neighbours are counted within 0.4 Å of the sum of their covalent radii but not across four-membered rings, and their means are over the atoms. The mean bond length averages each kind of bond's median. The formation energy is from the elements' crystals and molecules, whose runs had their own cutoff and k-meshes, with no correction. The electrons' responses are plain r²SCAN's. The spectrum is our DFT code's, of independent electrons on a 2×2×2 mesh, with the empty bands raised by HSE06's shift. Tauc's line is fitted where α is 100,000 to 400,000 per cm. The index is at 1550 nm, from that spectrum alone. The index leaves out the defects' absorption, below the Tauc gap or under 0.25 eV in r²SCAN. A nearly gapless cell's index can be a fifth from the others'. The gap between a cell's HSE06 levels is left out where its gap at Γ in r²SCAN+rVV10 is under 0.25 eV, as such a cell may have a lower state with spin. In plain r²SCAN the mean gap of the cells whose HSE06 gaps are given is 0.36 eV at Γ, but 0.11 eV on the spectrum's mesh, so a gap at Γ can overstate a cell's band gap.", "check_against_measurements": {"summary": "Against measurements on chalcogenide films and glasses, this method's mean error, and its root-mean-square error in a change, were: density 3% low and 4% (32 cases, and 1 with no value); Young's modulus 14% low and 20% (32 cases); index 7% high and 11% (18 cases); dielectric constant κ 4% high and 24% (8 cases, and 2 with no value); Tauc gap 22% low and 29% (27 cases). Over amorphous materials of all sorts, they were 1% high and 2% for 50 bond lengths, and 1% high and 13% for 53 coordination numbers. Between like materials the Tauc gap did no better than predicting no change. There were too few cases to judge dielectric constant κ. No formation energy or thermal conductivity was compared. The check didn't have our DFT code's relaxation, spectra and levels, so the errors with those are untested.", "properties": {"density": {"bar": "met", "least_change_taken_as_resolved": "10%"}, "Young's modulus": {"bar": "missed, with an error in a change of 20%, against a bar of 13% and 44% for predicting no change", "least_change_taken_as_resolved": "22%"}, "refractive index": {"bar": "missed, with an error in a change of 11%, against a bar of 3.5% and 22% for predicting no change", "least_change_taken_as_resolved": "13%"}, "mean bond length": {"bar": "missed, with an error in a change of 2.7% among films, against a bar of 2% and 22% for predicting no change", "least_change_taken_as_resolved": "4%"}, "mean coordination number": {"bar": "missed, with an error in a change of 13% (15% among films), against a bar of 10% and 69% for predicting no change", "least_change_taken_as_resolved": "17%"}}, "failed": {"Tauc gap, between like materials": "an error in a change of 29%, against a bar of 9% and 24% for predicting no change"}}, "density_g_per_cm3": {"mean": 5.804, "standard_error": 0.045, "cells": 6}, "youngs_modulus_gpa": null, "refractive_index": {"mean": 5.167, "standard_error": 0.082, "cells": 6}, "tauc_gap_ev": {"mean": 0.362, "standard_error": 0.073, "cells": 6}, "mean_coordination": {"mean": 3.053, "standard_error": 0.027, "cells": 6}, "mean_bond_length_angstrom": {"mean": 2.761, "standard_error": 0.013, "cells": 6}, "formation_energy_ev_per_atom": {"mean": 0.077, "standard_error": 0.005, "cells": 6}, "reuss_lower_bound_on_youngs_modulus_gpa": null, "neighbours": {"Ge": {"Ge": {"number": 1.074, "median_distance_angstrom": 2.488}, "Sb": {"number": 1.154, "median_distance_angstrom": 2.697}, "Te": {"number": 1.549, "median_distance_angstrom": 2.685}}, "Sb": {"Ge": {"number": 0.842, "median_distance_angstrom": 2.697}, "Sb": {"number": 1.27, "median_distance_angstrom": 2.916}, "Te": {"number": 1.108, "median_distance_angstrom": 2.89}}, "Te": {"Ge": {"number": 1.162, "median_distance_angstrom": 2.685}, "Sb": {"number": 1.139, "median_distance_angstrom": 2.89}, "Te": {"number": 0.037, "median_distance_angstrom": 2.94}}}, "spectrum": {"note": "Near and below the gap it includes the defect states that so fast a quench leaves. There one cell's transition can dominate, and so coarse a mesh can exaggerate it. Points that those lowest transitions dominate are left out.", "photon_energy_ev": [0.9, 1.4, 1.9, 2.4, 2.9, 3.4], "epsilon_2": [12.664, 17.927, 20.707, 21.416, 20.602, 17.941]}, "each_cells_hse06_gap_between_levels_at_gamma_ev": [null, 0.523, 0.705, 0.483, 0.417, 0.419], "hse06_shift_of_the_spectrum_ev": 0.216, "each_cells_refractive_index": [5.3, 5.338, 5.022, 4.938, 5.415, 5.035], "notes_on_the_results": {"why_null": "Values of youngs_modulus_gpa and reuss_lower_bound_on_youngs_modulus_gpa that aren't known to be sound are left out.", "remarks": ["Cell 1 gave no response to a field. As VASP had left it, its gap in r²SCAN is under 0.25 eV, which is too narrow for a finite field.", "Cell 2 gave no response to a field. As VASP had left it, its gap in r²SCAN is under 0.25 eV, which is too narrow for a finite field.", "Cell 4 gave no response to a field. As VASP had left it, its gap in r²SCAN is under 0.25 eV on the spectrum's finer mesh, which is too narrow for a finite field, and its response is left out.", "HSE06's highest filled and lowest empty levels at Γ may be a defect's.", "HSE06's shift is how much further apart it puts the six levels on each side of the gap, on average, than r²SCAN does.", "Tauc's line is fitted to the cells' mean r²SCAN spectrum of independent electrons, raised by HSE06's shift, where α is 100,000 to 400,000 cm⁻¹.", "The cells that have a spectrum have a mean density of 5.804 g/cm³.", "These cells' mean spectrum absorbs at the index's wavelength (α is about 90,000 cm⁻¹), so that figure is the real part."]}, "run_times": ["melt and quench on a learned NEP in LAMMPS, and an anneal on PET-MAD-S 1.6, 6 runs (97 to 103 atoms): 793 to 879 s each on 4 vCPUs (AMD EPYC).", "r²SCAN+rVV10 relaxation in our DFT code, 6 runs (97 to 103 atoms): 92 to 211 s each on 8 vCPUs (AMD EPYC).", "r²SCAN optical spectrum and HSE06 levels in our DFT code, 6 runs (97 to 103 atoms): 130 to 271 s each on 16 vCPUs (AMD EPYC, Intel Xeon)."]}